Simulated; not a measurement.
{"formula": "HgAl2O4", "space_group": "I-4", "property": "spin–orbit splittings at the band edges", "method": {"name": "r²SCAN with spin–orbit coupling", "program": "dft", "known_error": "In our tests on 11 semiconductors with no atom heavier than tellurium, r²SCAN's split-off energies were typically 5% under the measured ones (in Carrier and Wei, arXiv:cond-mat/0403409), while its gaps are usually too narrow, and its spin splittings have had only one test against measurement (Sakano et al., arXiv:1205.3005)."}, "notes": ["The bands, and so the gap, were made self-consistent with spin–orbit coupling, with no atom moved.", "Coordinates of k are in the reciprocal axes of the conventional cell.", "The remaining notes are on the crystal's structure and ground state.", "The gap in r²SCAN is typically 20 to 30% too narrow, by our tests."], "values": {"r²SCAN_gap_without_the_coupling_eV": 1.97, "r²SCAN_gap_with_the_coupling_eV": 1.91, "valence_top_at": "near k = (0.04, 0.63, 0)", "conduction_bottom_at": "Γ", "valence_spin_splitting_meV": 60, "conduction_spin_splitting_meV": 0, "conduction_spin_splitting_coefficient_α_eV_Å": "under 0.05"}, "structure": {"cell": {"a": 4.871, "c": 8.087}, "sites": [["Hg", "2a", 0, 0, 0], ["Al", "2b", 0, 0, 0.5], ["Al", "2c", 0, 0.5, 0.25], ["O", "8g", 0.1566, 0.2543, 0.3771]], "relaxed_in": "r²SCAN", "starting_structure": "a calculated one from the Open Quantum Materials Database"}, "ground_state": {"method": "r²SCAN", "program": "dft", "energy_above_hull_meV_per_atom": 101, "magnetic_order": "none"}, "notes_on_the_results": {"notes": ["Without the coupling, neither edge is a threefold level that lies clear of the other bands, so no split-off energy is given.", "Spins at the valence edge: the band's two branches lie 60 meV apart. The edge is a valley away from the k-points at which time reversal makes them meet, so it has no linear coefficient. Of such points the band comes nearest to the edge at the zone-boundary point k = (0.5, 0, 0.5), 17 meV lower, near which its branches part by 2αk, with α of 0.13 eV Å roughly along [1 −2 3], 0.11 roughly along [0 3 1], and next to nothing at right angles to both.", "Spins at the conduction edge: the band's two branches lie within 1 meV of each other. Near Γ they have no splitting that is linear in k, or one with a coefficient under 0.05 eV Å. The fit gives about 0.035, which is too small to be resolved here."]}, "run_times": {"this_property": ["r²SCAN+SOC single point with band energies (7 atoms, 5×5×5 k-mesh, with a search for the band edges over many further k-points): 22 s on 16 vCPUs (Intel Xeon)."]}}